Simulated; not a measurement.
{"formula": "RbTl4Br2Cl3", "space_group": "Immm", "property": "effective masses", "method": {"name": "r²SCAN+rVV10 without spin–orbit coupling or phonons, as the bare bands' conductivity masses, averaged over each edge's carriers at 300 K", "program": "The DFT code and BoltzTraP2 26.3.1", "known_error": "Without spin–orbit coupling, masses in compounds of Tl, Pb, Bi, Po or At can be far off, and in our tests on two lead chalcogenides were about four times the measured ones or more."}, "notes": ["A carrier's mass is the harmonic mean over directions.", "The distance to the next band is the least at one k-point, among the states within 0.1 eV of the edge.", "Spin–orbit coupling on its heavy atoms can change the masses markedly.", "Coordinates of k are in the reciprocal axes of the conventional cell.", "The remaining notes are on the crystal's structure and ground state.", "Without spin–orbit coupling, the gap in r²SCAN+rVV10 of a halide of Tl or Pb is typically about 10% too narrow.", "With spin–orbit coupling a gap in r²SCAN+rVV10 is usually too narrow, so it needn't be nearer the real one than the gap without."], "values": {"electron_mass_mₑ": 0.56, "electron_masses_by_direction_mₑ": {"along b": 0.38, "along a": 0.42, "along c": 3.1}, "electron_density_of_states_mass_mₑ": 1.2, "effective_density_of_conduction_states_at_300_K_per_cm3": 3.1e+19, "conduction_bottom_at": "near k = (0, 0.49, 0)", "distance_to_the_next_conduction_band_eV": 0.19, "hole_mass_mₑ": 0.76, "hole_masses_by_direction_mₑ": {"along b": 0.41, "along a": 0.79, "along c": 4.0}, "hole_density_of_states_mass_mₑ": 1.7, "effective_density_of_valence_states_at_300_K_per_cm3": 5.7e+19, "valence_top_at": "near k = (0, 0.49, 0)", "distance_to_the_next_valence_band_eV": 0.09}, "structure": {"cell": {"a": 4.583, "b": 6.498, "c": 22.998}, "sites": [["Rb", "2a", 0, 0, 0], ["Tl", "4i", 0, 0, 0.1957], ["Tl", "4i", 0, 0, 0.4029], ["Br", "4j", 0.5, 0, 0.3003], ["Cl", "2d", 0.5, 0, 0.5], ["Cl", "4j", 0.5, 0, 0.0994]], "relaxed_in": "r²SCAN+rVV10", "starting_structure": "a calculated one, made by putting other elements into a structure from the Materials Project or the Crystallography Open Database and relaxing it with the learned potential PET-OMat"}, "ground_state": {"method": "r²SCAN+rVV10", "program": "dft", "energy_above_hull_meV_per_atom": 32, "magnetic_order": "none"}, "run_times": {"this_property": ["r²SCAN+rVV10 single point with band energies (10 atoms, 25 k-points, bands at 40 k-points): 13 s on 4 vCPUs (Intel Xeon).", "r²SCAN+rVV10 single point with band energies, 5 runs (10 atoms, 25 k-points): from 8 s (bands at 130 k-points) to 15 s (bands at 320 k-points) on 16 vCPUs (AMD EPYC), summing to 58 s.", "BoltzTraP2, band interpolation and Boltzmann transport (10 atoms, 4 bands, 659 irreducible k-points): 13 s on 4 vCPUs (Intel Xeon).", "Together these used 17 vCPU-minutes."]}}